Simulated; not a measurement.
{"formula": "CuInBr4", "space_group": "P-42c", "property": "orbital make-up of the electronic states", "method": {"name": "r²SCAN+rVV10, with Löwdin's projections of the states", "program": "our DFT code", "known_error": "In our tests on 61 crystals, our DFT code and VASP agreed within 0.05 eV on a centre and 1 point on a share nine times in ten, but another choice of orbitals often changes a share by 10 to 60% of itself, and typically moves a centre by 0.1 eV, or by 0.3 for an early metal's d and 0.7 for a metal's p."}, "notes": ["Our DFT code projects the states on free atoms' orbitals, made orthogonal by Löwdin's method, and our own script averages over energy, so counts and shares are approximate.", "A shell's centre is the mean energy of the middle 80% of its filled states, over all its element's atoms, and its marks are the means around their 10% and 90% points. Its count includes its share of the bonds, so a formally empty shell has one too.", "Energies are from the valence-band top, and states are counted down to −12 eV, or −17 for In 5s, In 5p and Br 4p. A shell may have gaps between its marks, so its centre is a mean and needn't be a level. Weight in a distant band can pull a mark far out, and the centre too.", "The shares of the highest filled and the lowest empty state are means over any states that are degenerate with them. Those within 0.3 eV can differ, since a flatter band nearby can outweigh that state.", "The rest of the states lies in shells that aren't named, such as most elements' outer s, or in no orbital, as between the atoms. Most metals' empty p shells aren't projected on, so their neighbours' counts and shares take in part of that weight.", "These states are calculated without spin–orbit coupling, which would split Br 4p and In 5p.", "The remaining notes are on the crystal's structure and ground state.", "r²SCAN binds monovalent Cu in halides too weakly against divalent Cu and the metal, by 0.3 to 0.5 eV for each Cu atom in our tests against measurement. So it makes the real CuCl, CuBr and CuI unstable, and halides with less Cu too stable.", "r²SCAN+rVV10 puts Cu's and Ag's filled d levels too high, so such a compound's gap is typically 1 to 2 eV too narrow, and can close."], "values": {"filled_shells": {"Cu 3d": {"electrons_per_atom": 9.9, "centre_eV": -0.56, "lower_mark_eV": -2.7, "upper_mark_eV": -0.1}, "In 5s": {"electrons_per_atom": 0.9, "centre_eV": -7.21, "lower_mark_eV": -15.5, "upper_mark_eV": -4.9}, "In 5p": {"electrons_per_atom": 1.4, "centre_eV": null, "lower_mark_eV": null, "upper_mark_eV": -2.7}, "Br 4p": {"electrons_per_atom": 5.4, "centre_eV": -3.24, "lower_mark_eV": -5.0, "upper_mark_eV": -1.6}}, "shares_within_0.3_eV_of_the_valence_band_top_percent": {"Cu 3d": 77, "Br 4p": 21, "In 5p": 1, "the rest": 2}, "shares_within_0.3_eV_of_the_conduction_band_bottom_percent": {"In 5s": 42, "Br 4p": 35, "Cu 3d": 2, "In 5p": 1, "the rest": 20}, "shares_of_the_highest_filled_state_percent": {"Cu 3d": 69, "Br 4p": 28, "In 5p": 1, "the rest": 1}, "shares_of_the_lowest_empty_state_percent": {"In 5s": 42, "Br 4p": 32, "Cu 3d": 1, "the rest": 24}}, "structure": {"cell": {"a": 5.632, "c": 11.194}, "sites": [["Cu", "2e", 0, 0, 0], ["In", "2b", 0.5, 0, 0.25], ["Br", "8n", 0.2654, 0.2433, 0.62]], "relaxed_in": "r²SCAN+rVV10", "starting_structure": "a calculated one, made by putting other elements into a structure from the Materials Project or the Crystallography Open Database and relaxing it with the learned potential PET-OMat"}, "ground_state": {"method": "r²SCAN+rVV10", "program": "our DFT code", "energy_above_hull_meV_per_atom": 44, "magnetic_order": "none"}, "notes_on_the_results": {"notes": ["Part of In 5p lies far down, among the s bands, which pull its lower mark down to −16.0 eV, and can pull its centre too, which comes out at −7.12 eV, so neither is given as a value."]}, "run_times": {"this_property": ["Our DFT code, r²SCAN+rVV10 single point with density of states (12 atoms, 75 k-points, 500-point k-mesh for the density of states): 24 s on 16 vCPUs (Intel Xeon)."]}}